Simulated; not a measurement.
{"formula": "ScSiSe3", "space_group": "R-3", "property": "point defect", "of": {"defect": "N on Se's site"}, "method": {"name": "r²SCAN+rVV10 supercell at one k-point, searched from several starting structures in PBEsol, corrected for its size, and set against HSE06's band edges", "program": "VASP 6.6.1, with our DFT code for the band edges and the permittivity, and pydefect 0.10.1 for the correction", "known_error": "Twenty-four acceptors' levels were 0.26 eV from measured ones on average, and mostly too deep; formation energies were 0.5 eV off for Schottky and Frenkel pairs, nearly all in halides, and a like calculation of neutral oxygen vacancies was 0.8 eV off."}, "notes": ["Charges from +1 to −1 were calculated, in a supercell of 50 atoms whose images lie 10.0 Å apart. There, at one mean-value k-point, away from Γ, VASP relaxed ten defect structures with PBEsol, and then, with r²SCAN+rVV10, the best at each charge that the defect held. A relaxation stops, often at its first step in the second functional, once it is predicted to gain under 4 meV more in the first or 8 meV in the second, and that gain is counted. One that runs out of steps may have up to 50 meV left. The size correction (after Kumagai and Oba) uses a static permittivity of 5.7 to 14.7 by axis.", "N₂ is taken as no richer than at 1000 K and 1 bar, and all else is at 0 K.", "Only the nearest neighbours are listed, so longer bonds may be left out.", "The remaining notes are on the crystal's structure and ground state.", "The gap in r²SCAN+rVV10 is typically 20 to 30% too narrow, by our tests."], "caution": "Some of these results are doubtful; see the notes after them.", "values": {"host_band_gap_eV": 2.03, "stable_charges": [1, -1], "further_charges_may_be_stable": true, "transition_levels": [{"charges": "+1/-1", "above_valence_band_eV": 0.85, "below_conduction_band_eV": 1.18}], "formation_energy_with_fermi_level_at_valence_band_top_eV": {"+1": 2.08, "-1": 3.79}, "formation_energy_with_fermi_level_in_mid_gap_eV": 2.77, "growth_for_these_energies": {"favours_the_defect": "most", "chemical_potentials_from_elements_at_0_K_eV": {"N": -2.33, "Se": -0.74}, "in_equilibrium_with": ["solid Sc₂Se₃ from the Materials Project", "solid SiSe₂ (structure by analogy)", "solid Si₃N₄ from the Materials Project"]}}, "structure": {"cell": {"a": 6.492, "c": 19.977}, "sites": [["Sc", "6c", 0, 0, 0.1664], ["Si", "6c", 0, 0, 0.4437], ["Se", "18f", -0.0004, 0.34, 0.5857]], "relaxed_in": "r²SCAN+rVV10", "starting_structure": "a guess, made by putting other elements into another crystal's structure, and relaxing or resizing it with learned potentials"}, "ground_state": {"method": "r²SCAN+rVV10", "program": "our DFT code", "energy_above_hull_meV_per_atom": 0, "magnetic_order": "none"}, "notes_on_the_results": {"notes": ["Aligned by the mean electrostatic potential, HSE06's valence-band top lies 0.28 eV below r²SCAN+rVV10's, and its conduction-band bottom 0.29 eV above r²SCAN+rVV10's, whose gap is 1.47 eV with the supercell's settings. Unless it is said below, a deep level stays put while those edges move, so its depth changes by that edge's shift.", "The level (+1/−1) is where those two charges cross, but the charge 0 may be stable between them, since the search for a trapped hole found only one that has at most a quarter of its orbital on any one atom, and whose depth this method can't give. Such a carrier can still be a small polaron that one atom shares with its neighbours. By r²SCAN or r²SCAN+rVV10, with the self-interaction taken out, most that we examined had over two thirds of their orbital on seven atoms. The charge of +1 may not be stable at all, since the state at a charge of 0 may lie lower.", "At a charge of −1, it has 1 Si at 1.72 Å and 2 Sc at 2.07 Å, where Se had 1 Si at 2.29 Å and 2 Sc at 2.74 Å, and lies 0.8 Å off the site. At a charge of +1, it has 2 Si at 1.78 Å and 2 Sc at 2.41 Å, where Se had 1 Si at 2.29 Å and 2 Sc at 2.74 Å, and lies 1.6 Å off the site, and one Se atom has moved 0.8 Å towards the defect's site.", "These further numbers aren't settled. A state at a charge of 0 isn't counted, since a carrier might trap itself more deeply. If it is counted, then by r²SCAN+rVV10's own states, at +1, 0 and −1, the metastable (0/−1) lies 0.73 eV above the valence-band top. At a charge of 0 the search for a trapped hole found one that is bound by 0.83 eV, but only 16% of it lies on its leading atom. The distortion that traps the hole costs 0.38 eV, so that its light would peak at 0.82 eV."]}, "run_times": {"this_property": ["Our DFT code, r²SCAN single point, 2 runs (10 atoms): 7 s (50 k-points) and 13 s (196 k-points) on 4 vCPUs (AMD EPYC).", "Our DFT code, r²SCAN single point with band energies, 4 runs (10 atoms): from 7 s (98 k-points, bands at 4 k-points) to 16 s (50 k-points, bands at 65 k-points) on 4 vCPUs (AMD EPYC), summing to 48 s.", "Our DFT code, HSE06 single point with band energies (10 atoms, 81 k-points, bands at 3 k-points): 13 min on 16 vCPUs (AMD EPYC).", "Our DFT code, r²SCAN DFPT Γ-point phonons, permittivity and Born charges with their ground state (10 atoms, 81 k-points, further k-points of its own for the field's response): 57 s on 16 vCPUs (AMD EPYC).", "pydefect, finite-size charge corrections, 36 runs: 2 to 5 s each on 4 vCPUs, summing to 1.9 min.", "Its runs, timed or not, include those on the perfect crystal, and any on an element, but not those behind its hull of competing phases."]}}